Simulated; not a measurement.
{"formula": "Co4NiIn5", "space_group": "P4/mmm", "property": "orbital make-up of the electronic states", "method": {"name": "r²SCAN, with Löwdin's projections of the states", "program": "our DFT code", "known_error": "In our tests on 61 crystals, our DFT code and VASP agreed within 0.05 eV on a centre and 1 point on a share nine times in ten, but another choice of orbitals often changes a share by 10 to 60% of itself, and typically moves a centre by 0.1 eV, or by 0.3 for an early metal's d and 0.7 for a metal's p."}, "notes": ["Our DFT code projects the states on free atoms' orbitals, made orthogonal by Löwdin's method, and our own script averages over energy, so counts and shares are approximate.", "A shell's centre is the mean energy of the middle 80% of its filled states, over all its element's atoms, and its marks are the means around their 10% and 90% points. Its count includes its share of the bonds, so a formally empty shell has one too.", "Energies are from the Fermi level, and states are counted down to −12 eV, or −17 for In 5s and In 5p. A shell may have gaps between its marks, so its centre is a mean and needn't be a level. Weight in a distant band can pull a mark far out, and the centre too.", "Densities of states are of both spins, and are converged to about 5%, except beside narrow peaks and in dips. Those at the Fermi level are averaged over about 0.1 eV, so beside a steep edge they take in its tail.", "The rest of the states lies in shells that aren't named, such as most elements' outer s, or in no orbital, as between the atoms. Most metals' empty p shells aren't projected on, so their neighbours' counts and shares take in part of that weight.", "These states are calculated without spin–orbit coupling, which would split In 5p.", "The remaining notes are on the crystal's structure and ground state.", "r²SCAN puts the magnetic metals Cr, Fe and Co too low in energy beside many of their compounds, so one that has been made can seem unstable, most of all where that element is among its competing phases.", "r²SCAN can give a metal moments that are too large, or that the real one lacks, and can choose the wrong order."], "caution": "The crystal's structure or ground state is in some doubt; see the notes after the results.", "values": {"filled_shells": {"Ni 3d": {"electrons_per_atom": 9.0, "centre_eV": -1.83, "lower_mark_eV": -3.1, "upper_mark_eV": -1.0}, "Co 3d": {"electrons_per_atom": 8.0, "centre_eV": -1.74, "lower_mark_eV": -3.3, "upper_mark_eV": -0.6}, "In 5s": {"electrons_per_atom": 1.0, "centre_eV": -6.7, "lower_mark_eV": -9.8, "upper_mark_eV": -3.4}, "In 5p": {"electrons_per_atom": 2.4, "centre_eV": -4.07, "lower_mark_eV": -8.3, "upper_mark_eV": -1.2}}, "states_at_the_fermi_level_per_eV_per_atom": 0.5, "mean_states_per_eV_per_atom_in_ranges_from_the_fermi_level": {"−1.5 to 0 eV": 1.25, "−0.3 to 0 eV": 0.53, "0 to 0.3 eV": 0.41, "0 to 1.5 eV": 0.45}, "shares_at_the_fermi_level_percent": {"Co 3d": 65, "In 5p": 15, "Ni 3d": 9, "In 5s": 2, "the rest": 9}, "states_at_the_fermi_level_per_eV_per_atom_of_its_element": {"Ni 3d": 0.44, "Co 3d": 0.82, "In 5s": 0.022, "In 5p": 0.15}}, "structure": {"cell": {"a": 3.116, "c": 15.632}, "sites": [["Ni", "1a", 0, 0, 0], ["Co", "2g", 0, 0, 0.1981], ["Co", "2g", 0, 0, 0.3997], ["In", "1d", 0.5, 0.5, 0.5], ["In", "2h", 0.5, 0.5, 0.0995], ["In", "2h", 0.5, 0.5, 0.2999]], "relaxed_in": "r²SCAN", "starting_structure": "a guess, made by putting other elements into a known structure and scaling its cell"}, "ground_state": {"method": "r²SCAN", "program": "our DFT code", "energy_above_hull_meV_per_atom": 183, "magnetic_order": "antiferromagnetic"}, "notes_on_the_results": {"notes": ["Within 1.5 eV of the Fermi level the density of states, per eV and atom and averaged over about 0.1 eV, is highest (2.18) at the lower end of that range. Within 1.5 eV of the Fermi level it is lowest (0.32) at the upper end of that range.", "The remaining notes are on the crystal's structure and ground state.", "In its magnetic order, a distortion strains the crystal by up to 1.5%, which is averaged out in the structure that is given."]}, "run_times": {"this_property": ["Our DFT code, r²SCAN single point with density of states (20 atoms, 198 k-points, 1,155-point k-mesh for the density of states, spin-polarised): 3.8 min on 16 vCPUs (AMD EPYC)."]}}